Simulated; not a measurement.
{"formula": "MgTaNbO6", "space_group": "P2_12_12", "property": "large polarons", "method": {"name": "r²SCAN, by Fröhlich's model and Feynman's solution of it, from the band masses, the Born charges and the vibrations at Γ", "program": "dft", "known_error": "In our tests on six simple semiconductors and halides, the electrons' coupling lay within 20% of the value that follows from measurements in five (listed by Devreese, arXiv:cond-mat/0004497) and was half of it in CuCl (whose measured phonon we took from memory), and holes, edges of d or f bands and compounds of Pb, Bi or Po weren't tested."}, "notes": ["Spin–orbit coupling is left out. Where an edge is made of the levels of Ta, other than s levels, it can change that carrier's mass severalfold, and the other values change with the mass.", "Masses are in electron masses, at the polar phonons' energy from each band edge, and α is the Fröhlich coupling. The model leaves out short-range forces, which can trap a carrier whatever its α.", "Here k is in the reciprocal vectors of the cell that is given.", "The remaining notes are on the crystal's structure and ground state.", "In a wide-gap oxide of Ti, V, Nb, Ta, Mo or W, the gap in r²SCAN is typically 0 to 15% below the measured edge of absorption, by our tests."], "values": {"electron_frohlich_coupling": null, "electron_polaron_binding_meV": null, "electron_polaron_mass_m_e": null, "hole_frohlich_coupling": 4.91, "hole_polaron_binding_meV": 419, "hole_polaron_mass_m_e": null, "mean_longitudinal_polar_phonon_meV": 79}, "structure": {"cell": {"a": 5.034, "b": 14.202, "c": 5.715}, "sites": [["Mg", "2a", 0, 0, 0.0812], ["Mg", "2b", 0, 0.5, 0.5927], ["Ta", "4c", 0.0051, 0.3394, 0.0721], ["Nb", "4c", 0.005, 0.1588, 0.5659], ["O", "4c", 0.1593, 0.079, 0.3634], ["O", "4c", 0.1599, 0.4204, 0.8675], ["O", "4c", 0.1664, 0.7436, 0.375], ["O", "4c", 0.1712, 0.755, 0.8758], ["O", "4c", 0.1785, 0.0959, 0.8529], ["O", "4c", 0.1787, 0.4039, 0.3568]], "relaxed_in": "r²SCAN", "starting_structure": "a guess, made by putting other elements into another crystal's structure, and relaxing or resizing it with learned potentials"}, "ground_state": {"method": "r²SCAN", "program": "dft", "energy_above_hull_meV_per_atom": 0, "magnetic_order": "none"}, "notes_on_the_results": {"notes": ["ε∞ is 4.37 and ε₀ is 19.6, and 1/ε∞ − 1/ε₀, as a mean over directions, is 0.176. The longitudinal polar modes that screen most lie between 47 and 111 meV.", "Electrons, at Γ: the conductivity mass is 19, and α uses ⟨√m⟩² = 9.7, over 2 bands. Summed over the polar modes, α is 7.30, and with a mean phonon of 79 meV the length √(ħ/2mω) is 2.2 Å. The polaron is bound by 681 meV, and its mass is 410. With the band's anisotropy, the coupling adds to the polaron's mass, to first order, as α = 8.07 would in a round band. The bands' mixing, which is left out, would make the polaron heavier. By direction and band, the masses run from about 5.1 to 27 or more, so one mass stands for them only roughly. The polaron's binding and mass are unsure, since so strongly coupled a carrier may well trap itself and hop, which a large polaron's model doesn't describe. Many carriers would lie further from the edge than the band was followed, so the conductivity mass and the polaron's mass are rough. None of these numbers for the electrons counts as a value, since in r²SCAN another valley at a point near k = (0.39, 0.17, 0), or a flat stretch of the band, lies within 0.05 eV of their edge, and the model leaves that out.", "Holes, at Γ: the conductivity mass is 6.1, and α uses ⟨√m⟩² = 4.4, over 2 bands. Summed over the polar modes, α is 4.91, and with a mean phonon of 79 meV the length √(ħ/2mω) is 3.3 Å. The polaron is bound by 419 meV, and its mass is 26. With the band's anisotropy, the coupling adds to the polaron's mass, to first order, as α = 5.48 would in a round band. The bands' mixing, which is left out, would make the polaron heavier. By direction and band, the masses run from about 2.0 to 21 or more, so one mass stands for them only roughly. So heavy a carrier, with so short a length, may really be a small polaron, which this model doesn't describe. Many carriers would lie further from the edge than the band was followed, so the conductivity mass and the polaron's mass are rough. The band is no ellipsoid, and by a rough estimate its warping could change the polaron's mass by over a fifth. So the polaron's mass counts as no value.", "Each band within 0.12 eV of an edge is calculated out to 0.4 Å⁻¹ from it, and interpolated smoothly between the calculated directions. The conductivity mass is from the carriers' mean squared speed in those bands, by Boltzmann's weights. Their kT is set to two fifths of the phonons' energy, so that a parabolic band's current would be carried at that energy.", "For the coupling and the range of masses, a band is taken as a parabola in each direction, which understates α and the polaron's mass where it flattens further out. Where it doesn't reach the phonons' energy, the parabola is fitted where it comes nearest to that, and is rough. In the coupling, a split-off band counts by its Boltzmann factor at 300 K, or is left out if it's over 0.04 eV away and flat in some direction. A polaron's mass is the conductivity mass times the factor that Feynman's whole solution gives for the ellipsoid that best fits its band."]}, "run_times": {"this_property": ["r²SCAN DFPT Γ-point phonons, permittivity and Born charges with their ground state (36 atoms, 24 k-points, further k-points of its own for the field's response): 3.1 min on 16 vCPUs (Intel Xeon).", "r²SCAN single point with band energies, 2 runs (36 atoms, 24 k-points): 26 s (bands at 10 k-points) and 45 s (bands at 56 k-points) on 16 vCPUs (Intel Xeon).", "r²SCAN single point with band energies, 2 runs (36 atoms, 24 k-points, bands at 7 k-points): 80 to 83 s each on 4 vCPUs (Intel Xeon).", "Together these used 79 vCPU-minutes."]}}